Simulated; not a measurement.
{"material": "amorphous SiO₂/largely crystalline HfO₂ with an oxide layer of 75% Nb and 25% Th", "family": "dipole layers between amorphous silica and largely crystalline hafnia", "design": {"dopant": "Nb", "codopant": "Th", "share": 25}, "added_cations_1e14_per_cm2": {"Nb": 5.44, "Th": 1.81}, "method": "Learned potentials made this structure. NEP89 quenched the two films, and PET-MAD relaxed them, and then, with every mass set to 25 u, melted the middle of the stack at 5000 K, held it at 3200 K for 4.5 ps, cooled it to 1400 K in 9 ps and then to 100 K, and relaxed it. r²SCAN at 500 eV (PAW, Γ point, dipole correction) then relaxed it for up to 12 steps, towards 0.12 eV/Å. Atoms tagged 0 stayed where the potentials put them, and those tagged 2 moved as one body. The undoped stacks' and crystalline oxides' values were calculated beforehand in the DFT code, with the same PAW files. A threshold shift is the vacuum step of a blank, which is the same stack with a layer of HfO₂, less this stack's.", "check_against_measurements": "This method missed its check: for six elements, differences between mean shifts were 0.32 V off, where 0.25 was allowed and predicting no change gives 0.44. That supports a large change's direction, and not its size. The other quantities are unchecked. No measured shift was compared for Nb. No measured shift was compared for Th.", "limits": "There is no silicon channel, gate metal or fixed charge, and the layer was put at the interface by hand. The potentials have no explicit long-range electrostatics. PET-MAD's energies favour large dipoles more than r²SCAN's do, so it probably exaggerates differences between layers. The slab's free faces can set its gap. The melt's height is fixed by an assumed volume for each oxide, which the added thickness mostly repeats.", "note": "This is one small glass. Its step scatters from glass to glass by 0.6 to 1.2 V, depending on the layer, so only the mean of many is a prediction. A state's shares are as the DFT code divides it among the atoms, and another division would give other shares.", "zero_of_the_shifts": "The blank only adds HfO₂ to HfO₂, which should shift nothing, yet its vacuum step lies 0.26 ± 0.05 V from that of the stack with no layer, for an unknown cause. So the zero of these shifts is unsure by about that much, and those from the blank were mostly more negative than the measured ones. This layer's mean shift is negative from the blank and positive from the stack with no layer, so the calculation doesn't show which way it moves a threshold.", "threshold_shift_of_all_cells_V": {"mean": -0.131, "standard_error": 0.058, "cells": 126, "mean_from_the_stack_with_no_layer": 0.15}, "r2SCAN": {"vacuum_step_hafnia_less_silica_eV": -1.49, "slab_gap_eV": 3.212, "highest_filled_state_shares": {"Si": 0.01, "O": 0.94, "Hf": 0.03, "Nb": 0.02, "Th": 0.0}, "lowest_empty_state_shares": {"Si": 0.01, "O": 0.32, "Hf": 0.02, "Nb": 0.63, "Th": 0.02}, "threshold_shift_V": -0.815, "largest_force_left_eV_per_angstrom": 0.118, "dopants": {"Nb": {"effective_coordination_number": 4.31, "oxygen_bond_angstrom": 1.897, "share_of_its_oxygens_on_Si": 0.54, "share_of_its_oxygens_on_Hf": 0.23}, "Th": {"effective_coordination_number": 5.35, "oxygen_bond_angstrom": 2.291, "share_of_its_oxygens_on_Si": 0.3, "share_of_its_oxygens_on_Hf": 0.3}}, "Si_O_Si_bridges": 39, "oxygens_on_one_Si": 19, "O_O_bonds": 0}, "structure_from_the_learned_potentials": {"cell_angstrom": [10.5, 10.5, 30.0], "elements": "Si O Si Si Si O O Si O O Si O O O O O Si O Si O O O O Si O Si Si O O O O Si O O O Si Si Si O O O Si Si Si Si O Si O O O O O O Si O O Si O O O O O O O O O Si O O Si O O Hf Hf O O O O Hf O Hf O O O O O O O Hf O O O O Hf Hf O O O Hf Hf O O Hf Hf O O O Hf O O O O O O O Hf Hf O Hf O O O O O O O O Hf O Hf O Hf Hf O O Hf O Hf O Hf O Hf Hf O O O O Nb O O Nb O Th O Nb O Nb O O O O O Th O O Nb Nb O O O O", "tags": "000101000001100001110101011000110100001110110110101011000011010011101011212221211122111211212222122122212211221122212211112211121211211221221111111111111111111111111111111", "positions_angstrom": [[4.517, 4.554, 6.286], [3.075, 4.313, 6.98], [4.161, 9.939, 6.304], [8.929, 0.274, 12.526], [8.043, 7.101, 6.369], [4.037, 1.128, 10.388], [4.951, 3.144, 5.63], [3.866, 0.668, 8.785], [1.1, 3.578, 8.647], [8.564, 9.489, 8.735], [5.426, 1.963, 6.647], [7.258, 7.9, 10.686], [0.865, 3.627, 12.745], [9.339, 2.092, 8.375], [1.422, 2.11, 6.539], [8.844, 5.83, 5.773], [1.598, 0.598, 7.12], [9.1, 9.782, 11.275], [3.404, 2.266, 11.428], [4.816, 10.299, 14.028], [9.036, 8.365, 6.431], [5.445, 6.04, 12.163], [6.899, 2.22, 7.213], [8.477, 5.716, 13.099], [2.257, 0.732, 8.598], [6.604, 6.412, 11.071], [8.64, 8.68, 10.194], [7.51, 6.721, 7.867], [4.508, 1.939, 8.001], [8.569, 0.456, 6.478], [3.618, 6.579, 17.114], [0.258, 6.89, 11.466], [5.689, 4.797, 7.393], [5.097, 4.472, 14.359], [2.621, 10.382, 6.084], [6.006, 6.187, 8.166], [9.541, 4.578, 6.488], [8.461, 1.982, 6.994], [7.334, 0.218, 12.793], [5.856, 5.938, 9.724], [9.875, 7.586, 10.302], [9.264, 9.726, 7.268], [4.627, 4.799, 12.866], [5.165, 6.583, 17.612], [1.624, 3.633, 7.094], [9.949, 6.341, 12.772], [10.381, 10.03, 15.531], [5.227, 0.574, 5.832], [7.837, 5.512, 11.613], [0.638, 4.596, 6.229], [2.336, 3.244, 10.697], [5.017, 7.252, 7.445], [10.002, 10.493, 13.774], [6.352, 0.322, 14.09], [9.304, 4.631, 8.122], [4.519, 5.859, 5.296], [5.155, 7.275, 5.818], [0.322, 10.137, 7.312], [6.215, 6.671, 16.433], [2.531, 1.502, 12.616], [6.736, 7.377, 5.434], [3.148, 5.542, 13.02], [4.384, 8.617, 5.397], [4.37, 9.854, 7.943], [1.128, 5.646, 10.893], [10.052, 3.634, 10.574], [1.02, 4.05, 11.196], [8.979, 3.137, 5.972], [3.179, 8.184, 14.472], [10.008, 3.449, 9.007], [4.485, 3.362, 12.049], [5.324, 5.244, 18.615], [3.659, 2.938, 23.184], [1.9, 6.698, 20.576], [8.902, 1.527, 22.699], [3.661, 1.566, 24.659], [1.912, 4.056, 22.882], [0.067, 0.161, 20.565], [0.16, 2.942, 23.18], [7.186, 2.676, 20.925], [5.429, 1.245, 20.567], [0.24, 5.409, 20.79], [5.407, 1.528, 22.698], [3.657, 6.826, 24.629], [1.909, 2.779, 19.21], [0.239, 7.916, 21.042], [7.208, 0.127, 20.872], [1.914, 9.313, 22.87], [5.372, 6.501, 20.618], [1.971, 0.015, 18.968], [7.159, 4.387, 24.703], [8.944, 5.151, 19.044], [3.656, 4.384, 24.704], [0.162, 8.196, 23.15], [5.407, 5.534, 24.268], [8.908, 4.053, 22.888], [9.345, 0.872, 16.007], [3.665, 9.622, 24.688], [8.912, 0.272, 24.276], [0.22, 9.258, 19.031], [5.407, 4.054, 22.892], [0.161, 4.386, 24.697], [7.162, 8.193, 23.155], [3.649, 3.849, 19.395], [0.158, 6.826, 24.622], [5.405, 6.781, 22.676], [3.697, 2.665, 21.049], [8.972, 6.537, 20.564], [5.416, 9.311, 22.873], [1.911, 6.786, 22.672], [1.966, 5.339, 18.925], [5.448, 10.235, 19.138], [7.156, 1.568, 24.66], [0.163, 9.624, 24.688], [0.161, 1.567, 24.65], [8.875, 1.306, 20.529], [3.663, 8.194, 23.152], [7.156, 6.826, 24.631], [7.258, 3.914, 19.192], [3.694, 7.952, 20.924], [7.055, 5.386, 20.632], [8.994, 2.678, 18.978], [8.903, 6.782, 22.673], [7.166, 9.623, 24.694], [8.597, 4.391, 13.989], [3.694, 5.366, 20.746], [1.451, 6.055, 15.323], [1.911, 5.534, 24.261], [8.61, 0.027, 18.767], [7.156, 2.94, 23.185], [0.098, 2.666, 21.039], [7.168, 9.126, 19.424], [8.909, 5.534, 24.263], [0.457, 4.284, 17.258], [7.058, 7.87, 21.013], [5.414, 0.272, 24.277], [1.915, 1.53, 22.697], [0.146, 3.96, 19.384], [8.912, 9.311, 22.871], [1.915, 0.272, 24.274], [8.944, 6.089, 16.228], [1.877, 1.273, 20.571], [3.576, 9.326, 19.168], [7.272, 3.845, 17.105], [3.648, 0.182, 20.771], [0.224, 9.598, 17.111], [3.728, 9.463, 17.024], [3.399, 10.23, 15.41], [5.345, 2.73, 19.061], [6.441, 1.862, 14.556], [7.828, 0.077, 16.836], [5.361, 7.696, 18.849], [9.2, 3.708, 15.954], [1.869, 7.989, 19.017], [2.176, 6.931, 13.771], [9.65, 1.701, 12.217], [0.741, 1.794, 13.373], [6.574, 1.264, 17.174], [9.002, 8.001, 19.241], [3.702, 1.468, 15.839], [9.421, 8.663, 15.325], [1.338, 7.821, 12.284], [5.358, 3.045, 16.04], [7.045, 9.83, 15.191], [0.495, 2.524, 14.988], [2.129, 5.312, 16.978], [7.953, 7.475, 15.727], [1.466, 10.4, 15.016], [7.655, 6.876, 13.925], [3.302, 3.926, 17.098], [7.436, 8.748, 17.359]]}, "structure_after_r2SCAN": {"cell_angstrom": [10.5, 10.5, 30.0], "elements": "Si O Si Si Si O O Si O O Si O O O O O Si O Si O O O O Si O Si Si O O O O Si O O O Si Si Si O O O Si Si Si Si O Si O O O O O O Si O O Si O O O O O O O O O Si O O Si O O Hf Hf O O O O Hf O Hf O O O O O O O Hf O O O O Hf Hf O O O Hf Hf O O Hf Hf O O O Hf O O O O O O O Hf Hf O Hf O O O O O O O O Hf O Hf O Hf Hf O O Hf O Hf O Hf O Hf Hf O O O O Nb O O Nb O Th O Nb O Nb O O O O O Th O O Nb Nb O O O O", "tags": "000101000001100001110101011000110100001110110110101011000011010011101011212221211122111211212222122122212211221122212211112211121211211221221111111111111111111111111111111", "positions_angstrom": [[4.517, 4.554, 6.286], [3.075, 4.313, 6.98], [4.161, 9.939, 6.304], [9.172, 0.232, 12.477], [8.043, 7.101, 6.369], [4.116, 1.087, 10.37], [4.951, 3.144, 5.63], [3.866, 0.668, 8.785], [1.1, 3.578, 8.647], [8.564, 9.489, 8.735], [5.426, 1.963, 6.647], [7.371, 7.898, 10.696], [1.035, 3.622, 12.672], [9.339, 2.092, 8.375], [1.422, 2.11, 6.539], [8.844, 5.83, 5.773], [1.598, 0.598, 7.12], [9.311, 9.701, 11.251], [3.528, 2.264, 11.385], [5.058, 10.248, 13.962], [9.036, 8.365, 6.431], [5.609, 6.033, 12.185], [6.899, 2.22, 7.213], [8.666, 5.734, 13.039], [2.257, 0.732, 8.598], [6.728, 6.408, 11.062], [8.747, 8.649, 10.167], [7.51, 6.721, 7.867], [4.508, 1.939, 8.001], [8.569, 0.456, 6.478], [3.835, 6.628, 17.042], [0.409, 6.862, 11.319], [5.689, 4.797, 7.393], [5.171, 4.421, 14.312], [2.621, 10.382, 6.084], [6.006, 6.187, 8.166], [9.541, 4.578, 6.488], [8.461, 1.982, 6.994], [7.581, 0.216, 12.758], [5.919, 5.955, 9.734], [9.966, 7.528, 10.178], [9.264, 9.726, 7.268], [4.741, 4.796, 12.821], [5.377, 6.654, 17.553], [1.624, 3.633, 7.094], [10.145, 6.343, 12.676], [10.631, 10.042, 15.49], [5.227, 0.574, 5.832], [7.985, 5.514, 11.57], [0.638, 4.596, 6.229], [2.42, 3.162, 10.615], [5.017, 7.252, 7.445], [10.249, 10.473, 13.722], [6.585, 0.307, 14.044], [9.304, 4.631, 8.122], [4.519, 5.859, 5.296], [5.155, 7.275, 5.818], [0.322, 10.137, 7.312], [6.424, 6.755, 16.369], [2.735, 1.506, 12.621], [6.736, 7.377, 5.434], [3.271, 5.564, 12.923], [4.384, 8.617, 5.397], [4.37, 9.854, 7.943], [1.239, 5.588, 10.752], [10.098, 3.624, 10.573], [1.118, 4.003, 11.106], [8.979, 3.137, 5.972], [3.278, 8.209, 14.334], [10.008, 3.449, 9.007], [4.599, 3.397, 11.94], [5.555, 5.326, 18.559], [3.906, 3.01, 23.122], [2.15, 6.766, 20.508], [9.149, 1.599, 22.636], [3.908, 1.638, 24.596], [2.158, 4.128, 22.819], [0.312, 0.242, 20.523], [0.407, 3.013, 23.117], [7.43, 2.753, 20.852], [5.671, 1.323, 20.501], [0.487, 5.49, 20.729], [5.654, 1.599, 22.636], [3.904, 6.898, 24.567], [2.152, 2.857, 19.166], [0.496, 7.997, 20.976], [7.458, 0.206, 20.815], [2.161, 9.384, 22.808], [5.611, 6.575, 20.556], [2.212, 0.085, 18.919], [7.406, 4.458, 24.64], [9.181, 5.225, 18.988], [3.903, 4.456, 24.642], [0.409, 8.268, 23.088], [5.654, 5.606, 24.206], [9.155, 4.125, 22.825], [9.61, 0.888, 15.938], [3.912, 9.694, 24.626], [9.159, 0.343, 24.214], [0.466, 9.324, 19.006], [5.654, 4.126, 22.83], [0.408, 4.458, 24.634], [7.409, 8.264, 23.092], [3.883, 3.933, 19.336], [0.405, 6.898, 24.56], [5.652, 6.853, 22.614], [3.948, 2.742, 20.988], [9.207, 6.597, 20.507], [5.663, 9.382, 22.811], [2.158, 6.858, 22.61], [2.217, 5.414, 18.857], [5.692, 10.314, 19.083], [7.403, 1.64, 24.597], [0.41, 9.695, 24.626], [0.408, 1.639, 24.587], [9.123, 1.39, 20.46], [3.91, 8.265, 23.089], [7.403, 6.898, 24.568], [7.498, 3.989, 19.117], [3.943, 8.032, 20.869], [7.287, 5.459, 20.562], [9.243, 2.756, 18.897], [9.15, 6.854, 22.61], [7.413, 9.695, 24.631], [8.794, 4.418, 13.941], [3.936, 5.441, 20.698], [1.662, 6.036, 15.239], [2.158, 5.606, 24.198], [8.88, 0.092, 18.722], [7.404, 3.012, 23.123], [0.333, 2.747, 20.979], [7.413, 9.204, 19.376], [9.156, 5.606, 24.2], [0.702, 4.344, 17.221], [7.285, 7.946, 20.954], [5.661, 0.344, 24.215], [2.162, 1.601, 22.634], [0.391, 4.04, 19.327], [9.158, 9.383, 22.808], [2.162, 0.344, 24.212], [9.144, 6.125, 16.171], [2.122, 1.348, 20.511], [3.819, 9.397, 19.12], [7.481, 3.91, 17.036], [3.892, 0.259, 20.716], [0.452, 9.618, 17.076], [3.973, 9.468, 16.95], [3.635, 10.212, 15.332], [5.577, 2.8, 18.986], [6.634, 1.845, 14.517], [8.106, 0.105, 16.786], [5.572, 7.77, 18.783], [9.441, 3.767, 15.918], [2.124, 8.06, 18.959], [2.276, 6.952, 13.638], [9.901, 1.643, 12.132], [0.947, 1.801, 13.343], [6.877, 1.315, 17.133], [9.241, 8.071, 19.213], [3.948, 1.447, 15.756], [9.656, 8.688, 15.295], [1.517, 7.806, 12.075], [5.571, 3.042, 16.02], [7.288, 9.833, 15.156], [0.71, 2.577, 14.938], [2.371, 5.353, 16.892], [8.162, 7.515, 15.668], [1.7, 10.428, 14.991], [7.878, 6.917, 13.861], [3.549, 3.962, 17.044], [7.693, 8.788, 17.327]]}, "run_times": ["melt and quench of 2 cells with the learned potential PET-MAD, 64 runs (171 atoms): 2,318 to 5,538 s each on 4 vCPUs (AMD EPYC, Intel Xeon).", "r²SCAN relaxation, 128 runs (171 atoms): 137 to 704 s each on 16 vCPUs (AMD EPYC, Intel Xeon).", "HSE06 single point, 4 runs (171 atoms): 494 to 1,164 s each on 16 vCPUs (AMD EPYC, Intel Xeon)."]}